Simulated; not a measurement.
{"formula": "Sr2RuGa6", "space_group": "P-3m1", "property": "Mössbauer parameters", "of": {"nucleus": "99Ru"}, "method": {"name": "r²SCAN", "program": "dft", "known_error": "In our tests its isomer shifts missed 11 measured ones by 0.06 mm/s on average, of a range of 1.9."}, "notes": ["The parameters are for atoms at rest. Velocities are for the γ ray of 89.4 keV. The coupling is eQVzz, for the excited level's tabulated quadrupole moment Q of +231 mb (Stone, IAEA, INDC(NDS)-0833, 2021).", "The isomer shift is against Ru metal, from the density at the nucleus by a straight line that is fitted to the measured shifts of 11 sites. Four of those are complex ions, which we calculated in salts of our own choice. We haven't compared this nucleus's calculated couplings with measured ones."], "values": {"sites": {"Ru": {"isomer_shift_mm_per_s": -0.4, "quadrupole_coupling_mm_per_s": -0.05, "Vzz_1e21_V_per_m2": -0.62, "asymmetry": 0, "Vzz_axis": "along c"}}}, "structure": {"cell": {"a": 6.019, "c": 5.84}, "sites": [["Sr", "2d", "1/3", "2/3", 0.1586], ["Ru", "1a", 0, 0, 0], ["Ga", "6i", 0.1655, 0.8345, 0.6753]], "relaxed_in": "r²SCAN", "starting_structure": "a calculated one from the Alexandria database"}, "ground_state": {"method": "r²SCAN", "program": "dft", "energy_above_hull_meV_per_atom": 147, "magnetic_order": "none"}, "notes_on_the_results": {"notes": ["By Löwdin's projections, Ru's d orbitals hold 7.47 electrons, and dxy + dx²−y² − (dxz + dyz)/2 − dz² is −0.01, with z along the axis of Vzz. These counts move charge from anions to cations, so they compare only between sites with like neighbours, and to about 0.03 electron. A positive imbalance makes Vzz more positive, but uneven p orbitals, which aren't counted, often outweigh it."]}, "run_times": {"this_property": ["r²SCAN single point with electric field gradients, 2 runs (9 atoms): 7 s (1,188 k-points) and 26 s (2,688 k-points) on 16 vCPUs.", "r²SCAN single point (9 atoms, 576 k-points): 31 s on 4 vCPUs (Intel Xeon).", "Together these used 11 vCPU-minutes."]}}